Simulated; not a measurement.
{"formula": "Sc3PuS6", "space_group": "P2_1/m", "property": "electric field gradients and quadrupole couplings", "method": {"name": "r²SCAN", "program": "dft", "known_error": "In our tests on 74 crystals, none a known magnet or with a U, 83 quadrupole couplings lay typically 10% from the measured ones, but small ones can be far off, and in four salts with nearly degenerate d orbitals Fe's Mössbauer splittings were mostly 1.6 to 3 times too large."}, "notes": ["The gradients are for atoms at rest. Vzz is the tensor's principal value of largest size. A coupling is the size of eQVzz/h, for the isotope's tabulated quadrupole moment Q (Stone, IAEA, INDC(NDS)-0833, 2021). A site's number counts its element's sites in the structure's order.", "Spin–orbit coupling is left out, which can move the gradients at and beside Pu. In our tests it moved some heavy elements' by next to nothing, and Bi's in Bi₂Se₃ by over half.", "The gradients are those of the magnetic state, whose order, uneven filling of the orbitals or slight distortion can give a site a gradient or an asymmetry that the structure's symmetry forbids. Where it makes a site's atoms differ, the largest is given. An NQR line leaves out the hyperfine field of that order, which would split it.", "The remaining notes are on the crystal's structure and ground state.", "A partly filled 5f shell has several states in r²SCAN, and a calculation can end in one that is up to 0.1 eV per atom above the lowest, with another gap and another ranking of the magnetic orders.", "r²SCAN puts the filled 5f levels of plutonium too high and the empty ones too low, so the real gap may be much wider than r²SCAN's.", "The ground state's band edges weren't searched for again with spin–orbit coupling, so its gap with that may be too wide. The ground state's two gaps alone don't show whether spin–orbit coupling has inverted the bands.", "With spin–orbit coupling a gap in r²SCAN is usually too narrow, unless the bands are inverted, so it needn't be nearer the real one than the gap without.", "r²SCAN can choose the wrong magnetic order, or give one to a crystal that really has none."], "caution": "Some of these results are doubtful; see the notes after them.", "structure": {"cell": {"a": 10.652, "b": 3.788, "c": 10.824, "beta": 109.18}, "sites": [["Sc", "2e", 0.055, 0.25, 0.1633], ["Sc", "2e", 0.3411, 0.25, 0.9128], ["Sc", "2e", 0.8219, 0.25, 0.4992], ["Pu", "2e", 0.447, 0.25, 0.3041], ["S", "2e", 0.0237, 0.25, 0.387], ["S", "2e", 0.108, 0.25, 0.9421], ["S", "2e", 0.3753, 0.25, 0.5368], ["S", "2e", 0.581, 0.25, 0.9104], ["S", "2e", 0.7013, 0.25, 0.2482], ["S", "2e", 0.7715, 0.25, 0.7322]], "relaxed_in": "r²SCAN", "starting_structure": "a calculated one from the Alexandria database"}, "values": {"sites": {"Sc1": {"Vzz_1e21_V_per_m2": 0.84, "asymmetry": 0.88, "Vzz_axis": "along a", "isotope": "45Sc", "quadrupole_coupling_size_MHz": 4.46, "highest_NQR_line_MHz": 0.876}, "Sc2": {"Vzz_1e21_V_per_m2": 0.78, "asymmetry": 0.17, "Vzz_axis": "at 62° to its shortest bond (to S)", "isotope": "45Sc", "quadrupole_coupling_size_MHz": 4.17, "highest_NQR_line_MHz": 0.891}, "Sc3": {"Vzz_1e21_V_per_m2": -1.89, "asymmetry": 0.55, "Vzz_axis": "at 49° to its shortest bond (to S)", "isotope": "45Sc", "quadrupole_coupling_size_MHz": 10.0, "highest_NQR_line_MHz": 2.08}, "Pu": {"Vzz_1e21_V_per_m2": null}, "S1": {"Vzz_1e21_V_per_m2": 0.66, "asymmetry": 0.6, "isotope": "33S", "quadrupole_coupling_size_MHz": 1.1, "highest_NQR_line_MHz": 0.584}, "S2": {"Vzz_1e21_V_per_m2": -0.83, "asymmetry": 0.83, "isotope": "33S", "quadrupole_coupling_size_MHz": 1.39, "highest_NQR_line_MHz": 0.77}, "S3": {"Vzz_1e21_V_per_m2": -2.36, "asymmetry": 0.02, "isotope": "33S", "quadrupole_coupling_size_MHz": 3.95, "highest_NQR_line_MHz": 1.98}, "S4": {"Vzz_1e21_V_per_m2": -2.72, "asymmetry": 0.03, "isotope": "33S", "quadrupole_coupling_size_MHz": 4.56, "highest_NQR_line_MHz": 2.28}, "S5": {"Vzz_1e21_V_per_m2": -1.35, "asymmetry": 0.84, "isotope": "33S", "quadrupole_coupling_size_MHz": 2.26, "highest_NQR_line_MHz": 1.26}, "S6": {"Vzz_1e21_V_per_m2": -1.81, "asymmetry": 0.2, "isotope": "33S", "quadrupole_coupling_size_MHz": 3.03, "highest_NQR_line_MHz": 1.53}}}, "ground_state": {"method": "r²SCAN", "program": "dft", "energy_above_hull_meV_per_atom": 16, "magnetic_order": "antiferromagnetic", "kind_of_order_is_decided_in_this_method": false}, "notes_on_the_results": {"notes": ["In 10²¹ V/m², Vzz comes out as +10.2 (asymmetry 0.55) at Pu. That isn't given as a value, since the f shell may be partly filled, and this calculation can't be relied on for which of its orbitals are filled.", "Where the asymmetry is near 1, Vzz's sign and axis say little.", "The remaining notes are on the crystal's structure and ground state.", "The ground state's moments on plutonium are the spins alone, without the orbital moments that spin–orbit coupling brings. The real moments on plutonium, and their order, may be quite different, or they may vanish.", "The magnetic order is undecided, since the lowest states are too close to rank with confidence.", "The gap depends on the order: in r²SCAN and on the same k-points, another state, with a net moment of 5.0 μB per formula unit, has a gap that is 0.12 eV narrower."]}, "run_times": {"this_property": ["r²SCAN single point with electric field gradients (40 atoms, 50 k-points, spin-polarised): 8.9 min on 16 vCPUs (Intel Xeon)."]}}